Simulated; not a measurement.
{"fragment": "H", "formula": "H", "covered_by": "(MeCp)*, 4 in the cell, or 2.2 a nm²", "abbreviations": {"MeCp": "methylcyclopentadienyl, C6H7"}, "face": "Rh(211)", "about": "Part of a network of reactions for the thermal atomic layer deposition of Rh on itself. The slab was cut from the crystal at rev-vdW-DF2's lattice (a = 3.811 Å), and is 8.4 Å thick, with its lowest 50% of atoms held. It has (111) terraces three atoms wide, between (100) steps. In rev-vdW-DF2's tests of this slab with Cl, CO and an adatom, a finer k-mesh than the energies' moved an energy of adsorption by up to 0.02 eV (1.3%), a wider cell (where the site was the same) by 0.006 eV (0.4%), and more held layers by 0.03 eV (1.7%), where the percentages are of those energies' mean size. The clean slab has no moment in rev-vdW-DF2, but r²SCAN+rVV10 has a magnetic state that is 2 meV an atom lower, which isn't used.", "method": "Plane-wave PAW DFT in our DFT code. rev-vdW-DF2 made the structures and vibrations, from starts that learned potentials proposed, and r²SCAN+rVV10, optB88-vdW and RPBE are single points on those structures. optB88-vdW is close kin to rev-vdW-DF2, so their agreement shows little. RPBE has no dispersion, so it binds large fragments too weakly, to the slab and to each other. A star marks what is adsorbed. Energies are electronic, with no zero-point energy unless they say so. PET-MAD ran with D3 dispersion. The slab is Rh120, with its lowest 60 atoms held, in a cell of 1.78 nm² by 25 Å, with a dipole correction. Its k-mesh is 2×2 shifted for structures and 2×2 shifted for energies, which are extrapolated from a Gaussian smearing of 0.2 eV. Each energy had a search for lower electronic states. rev-vdW-DF2's also tested for a magnet, and the other methods have spin only where it found one. In a bond or a structure the slab's atoms are marked (s) and the layer's (l), and z is from the slab's highest atom under the layer alone. Atoms count as bonded within 1.22 times the sum of their covalent radii plus 0.1 Å, and hollows of different stacking aren't told apart. Wavenumbers are with the slab held still, so by the reduced mass the stretch of a bond to one of its atoms is too low, by up to about half where that atom is much the lighter. The layer is held still too, so the stretch of a heavy atom's bond to one of its light atoms can be several times too low. The layer's copies are spectators, and whatever the equation names is added to them. Every structure has that same count, which stay whole on the slab but are arranged anew, and its energy is taken against the layer alone, as its own search arranged it, which needn't be the lowest way. What is added can squeeze the spectators into the rest of a small cell, which can cost more than on a wide face at this coverage. Only a metal atom that is added, bare or in a complex, may bond to spectators, and not if one of its ligands is their like. Any other bond to one counts as another species, and so as another step. Whether such a layer would form, or last at a process's temperature, isn't tested here.", "the_layer_alone_in_rev-vdW-DF2": {"copies_by_their_bonds": {"C to 1 Rh (×5)": 4}}, "known_errors": ["Against 9 binding energies of H, O and small molecules on Ru, Rh and Ir, derived from measurements, the mean absolute error was 0.33 eV (29% of the mean size) in rev-vdW-DF2, 0.49 (43%) in r²SCAN+rVV10, 0.33 (29%) in optB88-vdW and 0.29 (25%) in RPBE. In rev-vdW-DF2, all of them were too strong. RPBE's error is mostly that of NH₃ and two alkanes, which it binds too weakly or not at all. In rev-vdW-DF2, 7 differences between them of over 0.2 eV (0.61 on average) were 25% off, and 100% had the right sign. So rev-vdW-DF2 missed our pass mark (0.2 eV and 25%, with differences under 50% off and 85% right in sign). Trends between faces are barely tested. No measured case had a halogen, a precursor or a large ligand, or was on Mo or a compound.", "That check is of clean faces. Among spectators only two values were checked, water's binding among O on Ru and CO's barrier to burning among O on Rh (with 0.44 of a layer, against the measured 0.5), and the mean absolute error was 0.18 eV (20% of the mean size) in rev-vdW-DF2, 0.33 (37%) in r²SCAN+rVV10, 0.18 (21%) in optB88-vdW and 0.27 (30%) in RPBE. These are too few for a pass.", "A lower arrangement may exist. A fragment that is no step's reactant has seldom had such a start.", "Of 161 random states and tops on covered faces, a search twice as long from another seed found one lower by over 0.1 eV for 29 (18%), by 1.12 eV at most, and only a higher one for 25. It found one for 1 of the 2 that had none.", "In 14 random cases with no spin in the narrower cells, VASP's r²SCAN+rVV10 gave the saddles' heights over their two ends within 0.008 eV of this program's on average (1.0% of their mean size), and 0.04 eV at worst."], "search": "The learned potential PET-MAD relaxed 66 starts, and then 32 changes to the lowest. Some were set aside, as a spectator broke up (4 starts); it bonded to a spectator (3 starts). Another learned potential relaxed the lowest again. DFT relaxed 4 of the proposed structures.", "reaction": "0.5 H2(g) → H*", "its_energy_eV": {"covered": {"rev-vdW-DF2": -0.49, "r²SCAN+rVV10": -0.61, "optB88-vdW": -0.45, "RPBE": -0.32, "range": "0.29 eV, 62% of their mean size (0.16 eV without RPBE)", "signs": "agree"}, "clean": {"rev-vdW-DF2": -0.56, "r²SCAN+rVV10": -0.68, "optB88-vdW": -0.52, "RPBE": -0.43}}, "rise_from_the_clean_face_eV": {"rev-vdW-DF2": 0.07, "r²SCAN+rVV10": 0.07, "optB88-vdW": 0.07, "RPBE": 0.11, "range": "0.04 eV, of values near zero (0.00 eV without RPBE)", "signs": "agree"}, "in_rev-vdW-DF2": {"bonded": "H to 2 Rh", "bonded_on_the_clean_face": "H to 2 Rh", "bonds_to_the_slab_Å": {"H1–Rh(s)": [1.75, 1.75]}, "bader_charge_e": -0.16, "work_function_eV": {"the_layer_alone": 3.84, "with_it": 3.85}, "wavenumbers_cm-1": "409 1058 1313", "to_the_nearest_spectators_Å": ["H1–C(l) 2.68", "H1–H(l) 2.76", "H1–H(l) 3.27"], "structure_Å": "H1 0.00 0.00 0.72; Rh(s) -0.55 -1.45 -0.08; Rh(s) -1.11 1.19 0.06; C(l) -1.21 1.91 2.15; H(l) 2.05 -1.49 1.81; H(l) 2.49 1.88 1.68"}, "notes": ["Some of the clean face's values are from a cell of another width."], "run_times": ["a search for a fragment's layers with the learned potential PET-MAD (250 atoms): 10,582 s on 16 vCPUs (AMD EPYC).", "anneals by molecular dynamics, and relaxations with a learned potential, and not DFT (172 atoms): 152 s on one shared H100.", "relaxations with a learned potential, and not DFT, 2 runs (172 to 173 atoms): 1 to 2 s each on one shared H100.", "rev-vdW-DF2 relaxation of a slab in our DFT code, 9 runs (172 to 173 atoms): 307 to 907 s each on 16 vCPUs (AMD EPYC, Intel Xeon).", "rev-vdW-DF2 single point on a slab in our DFT code, with a search for lower electronic states, 4 runs (172 to 173 atoms): 93 to 1,885 s each on 16 vCPUs (AMD EPYC, Intel Xeon).", "a search for a fragment's poses with the learned potential PET-MAD (121 atoms): 96 s on 16 vCPUs (AMD EPYC).", "a search for a fragment's poses among spectators with the learned potential PET-MAD (173 atoms): 797 s on 16 vCPUs (Intel Xeon).", "r²SCAN+rVV10 single point on a slab in our DFT code, with a search for lower electronic states, 2 runs (172 to 173 atoms): 284 to 316 s each on 16 vCPUs (AMD EPYC).", "optB88-vdW single point on a slab in our DFT code, with a search for lower electronic states, 2 runs (172 to 173 atoms): 124 to 411 s each on 16 vCPUs (AMD EPYC, Intel Xeon).", "RPBE single point on a slab in our DFT code, with a search for lower electronic states, 2 runs (172 to 173 atoms): 124 to 135 s each on 16 vCPUs (AMD EPYC, Intel Xeon).", "rev-vdW-DF2 force constants of an adsorbate by finite differences in our DFT code (173 atoms): 270 s on 16 vCPUs (AMD EPYC)."]}